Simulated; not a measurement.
{"formula": "Sr2MgHfS5", "space_group": "Cmc2_1", "property": "spontaneous polarisation and its reversal", "method": {"name": "r²SCAN, by the Berry phase along a path from a relaxed non-polar structure, at 0 K", "program": "The DFT code, with our own scripts for that structure, the path, the branch and the barrier", "known_error": "In our tests on 22 ferroelectric phases, the polarisation at 0 K was typically 28% from the one measured at finite temperature and usually too high, by half or more in all five with barriers under 5 meV per atom. At worst it was 6.6 times the measured one in SrBi₂Ta₂O₉ and 3.5 times in Sn₂P₂S₆, or 1.9 and 2.3 times other published values, which we took up only after seeing those misses. No measurement tests the barrier or the field."}, "notes": ["The polarisation is the change from the reference, a non-polar structure halfway to the reversed crystal, on the one branch that the Berry phase follows over 6 points of a path from there to the crystal, which are interpolated and not relaxed. It is the charge that this route carries, and one that moves other atoms, or turns whole molecules, can give another size or the opposite sign.", "The reference was relaxed with its symmetry held, and is given with its own axes, origin and order of sites.", "The ideal field comes from the path's steepest slope of the energy against the polarisation, with the whole crystal turning over at once. Real crystals switch at far lower fields, by moving the walls between domains, if they don't break down first.", "Of three far references that were found, DFT was given only the one that a learned potential, PET-OMat, chose after relaxing each itself. No value here is the potential's.", "References were sought only in the crystal's primitive cell. An antipolar order that needs a larger cell wasn't tried, and could lie far lower, even below the crystal.", "The values leave out spin–orbit coupling.", "The remaining notes are on the crystal's structure and ground state.", "The gap in r²SCAN is typically 20 to 30% too narrow, by our tests."], "caution": "Some of these results are doubtful; see the notes after them.", "structure": {"cell": {"a": 3.923, "b": 16.845, "c": 12.875}, "sites": [["Sr", "4a", 0, 0.0937, 0], ["Sr", "4a", 0, 0.1306, 0.361], ["Mg", "4a", 0, 0.4461, 0.2183], ["Hf", "4a", 0, 0.2198, 0.6417], ["S", "4a", 0, 0.0684, 0.6105], ["S", "4a", 0, 0.2722, 0.0058], ["S", "4a", 0, 0.2992, 0.271], ["S", "4a", 0, 0.3656, 0.6694], ["S", "4a", 0, 0.4988, 0.8873]], "relaxed_in": "r²SCAN", "starting_structure": "a calculated one from the Alexandria database"}, "values": {"spontaneous_polarisation_μC_per_cm2": 34.5, "switching_barrier_upper_bound_meV_per_atom": 36.2, "polar_well_depth_upper_bound_meV_per_atom": 33.2, "ideal_switching_field_upper_bound_MV_per_cm": 34.7, "its_components_along_the_axes_μC_per_cm2": {"c": 34.5}, "quanta_between_branches_μC_per_cm2": {"c": 48.5}, "shifts_along_the_polarisation_Å": {"Sr1": 1.04, "Sr2": 0.03, "Mg": 1.02, "Hf": 0.04, "S1": -0.36, "S2": 0.12, "S3": -0.14, "S4": 0.39, "S5": -0.02}, "reference_band_gap_eV": 0.72, "reference_energy_above_the_crystal_meV_per_atom": 33.2, "reference_structure": {"space_group": "Cmcm", "cell": {"a": 3.959, "b": 17.888, "c": 11.542}, "sites": [["Sr", "8f", 0, 0.3811, 0.0302], ["Mg", "4c", 0, 0.0096, 0.25], ["Hf", "4c", 0, 0.7269, 0.25], ["S", "4a", 0, 0, 0], ["S", "4c", 0, 0.5845, 0.25], ["S", "4c", 0, 0.8689, 0.25], ["S", "8f", 0, 0.219, 0.1073]]}}, "ground_state": {"method": "r²SCAN", "program": "dft", "energy_above_hull_meV_per_atom": 41, "magnetic_order": "none"}, "notes_on_the_results": {"notes": ["The shifts of the crystal's sites run from the reference to the crystal, and are measured from the mean of the S atoms. The largest shift in any direction is 1.27 Å, of Mg.", "The path has a hump, 43% of the way from the crystal to the reference. It may be far smaller or absent on a better path, and another route could be easier. Without the hump, the barrier would be the reference's own height.", "The path has a gap at every point that was calculated.", "The search went on to far references, which take a large shear, or a shift of over 1.2 Å for some atom or 0.56 Å as a root mean square. Their paths' values are printed only for comparison, since a real crystal may well not switch by so long a route.", "A far one, in space group Cccm, lies 153 meV per atom above the crystal. Its unrelaxed path's barrier is 153 meV per atom, and it carries 34.5 μC/cm²."]}, "run_times": {"this_property": ["r²SCAN relaxation (18 atoms, 24 k-points, 10 steps): 46 s on 4 vCPUs (Intel Xeon).", "r²SCAN relaxation, 4 runs (18 atoms): from 8 s (120 k-points, 2 steps) to 28 s (24 k-points, 4 steps) on 16 vCPUs, summing to 75 s.", "r²SCAN single point (18 atoms, 120 k-points): 30 s on 4 vCPUs (Intel Xeon).", "r²SCAN single point with band energies, 3 runs (18 atoms): from 6 s (81 k-points, bands at 18 k-points) to 45 s (24 k-points, bands at 66 k-points) on 16 vCPUs, summing to 60 s.", "r²SCAN single point with band energies (18 atoms, 24 k-points, bands at 20 k-points): 26 s on 4 vCPUs (Intel Xeon).", "r²SCAN single point with Berry-phase polarisation, 16 runs (18 atoms): from 7 s (147 k-points) to 36 s (98 k-points) on 16 vCPUs, summing to 4.1 min.", "r²SCAN single point with Berry-phase polarisation (18 atoms, 98 k-points): 51 s on 4 vCPUs (Intel Xeon).", "The learned potential PET-OMat, screening of polarisation-switching paths (18 atoms, 3 paths): 18 s on 4 vCPUs (Intel Xeon).", "Together these used 1.9 vCPU-hours."]}}